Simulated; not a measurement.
{"formula": "La6AuAs5", "space_group": "C2/m", "property": "Bader charges", "method": {"name": "r²SCAN+rVV10, with Bader's analysis of the density", "program": "our DFT code", "known_error": "In our tests on over 100 crystals, our DFT code's and VASP's mean charges of an element differed by 0.01 e in the median, and by about 0.3 e at most, in perchlorates, where our DFT code's match a calculation with all the electrons."}, "notes": ["A Bader charge is not an oxidation state: in a salt it's usually smaller, and in an alloy it also counts how the atoms share the space.", "Our own script averages the atoms' charges, and gives any maximum of the density on a bond between two like atoms of a non-metal or metalloid to those atoms.", "Electrons between the atoms, as in an electride, count as an atom's unless the density has a maximum there.", "The values leave out spin–orbit coupling."], "values": {"mean_charges_e": {"La": 1.62, "Au": -1.14, "As": -1.72}, "mean_basin_volumes_Å3": {"La": 23.3, "Au": 35.7, "As": 35.5}}, "structure": {"cell": {"a": 7.559, "b": 13.072, "c": 7.567, "beta": 109.36}, "sites": [["La", "4i", 0.2596, 0, 0.7421], ["La", "8j", 0.2412, 0.3269, 0.7448], ["Au", "2a", 0, 0, 0], ["As", "2d", 0, 0.5, 0.5], ["As", "4g", 0, 0.3332, 0], ["As", "4h", 0, 0.1654, 0.5]], "relaxed_in": "r²SCAN+rVV10", "starting_structure": "a calculated one from the Alexandria database"}, "ground_state": {"method": "r²SCAN+rVV10", "program": "our DFT code", "energy_above_hull_meV_per_atom": 43, "magnetic_order": "none"}, "run_times": {"this_property": ["Our DFT code, r²SCAN+rVV10 single point with Bader charges (12 atoms, 256 k-points): 27 s on 16 vCPUs (AMD EPYC)."]}}